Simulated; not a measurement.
{"material": "amorphous Y₀.₈Ta₀.₂O₁.₇ on SiGe₃", "family": "amorphous insulators on silicon, germanium and other cubic channels", "design": {"channel": "SiGe3", "host": "Y", "guest": "Ta", "share": 0.2, "nitrogen": 0}, "what": "one periodic stack of amorphous Y₀.₈Ta₀.₂O₁.₇ and SiGe₃(001), with two interfaces", "formula": "Ta9Y35Ge64O91Si24", "method": "A stack is periodic, with two abrupt interfaces on SiGe₃(001), and has no native oxide, interlayer, hydrogen or fixed charge. The insulator has just enough extra anions to take the electrons of the faces' cut bonds. The channel is an unstrained, ordered cell of eight atoms, and not a random alloy. The insulator was melted and quenched between the faces by the learned potential PET-MAD, with every mass set to 25 u, under restraints that keep the channel whole, its back bonds free of anions, the anions apart and the film unpolarised. Then r²SCAN relaxed it for up to about eight steps at one k-point, with the channel's inner planes held, and lined up the two sides by the potentials at their atoms. The insulator's edges are medians over 6 cells of the glass alone, which PET-MAD quenched and r²SCAN relaxed. They are from PBE0 with 1/ε∞ of exact exchange, in one snapshot of PET-MAD's zero-point and 300 K vibrations. The channel's edges are HSE06's at r²SCAN's lattice, with the valence edge raised as spin–orbit coupling raises r²SCAN's. The code is our DFT code, but for the channel's lattice and spin–orbit shift and the glass's ε∞, which are VASP's.", "check_against_measurements": {"summary": "This method failed its check, against internal photoemission from one group on 12 channels and photoemission from seven groups on silicon. Between channels, a change in the insulator's conduction edge over the channel's valence edge was 0.68 eV off (root mean square), where 0.5 was allowed and predicting no change gives 0.70. A change of insulator was 0.69 eV off for electrons, against 0.64, and 0.87 for holes, against 0.92. Without silica, both were about twice as far off as predicting no change. Against internal photoemission, the conduction edges of insulators other than silica lay 0.5 eV too low on silicon, on average, and 0.5 eV too high on germanium. Barriers for holes were 0.7 eV too high on average, and Al₂O₃'s and HfO₂'s on silicon 0.9 to 2.3 eV too high. Nine of the alloy channels weren't compared, SiGe among them. The channel's gap, which the barrier for electrons subtracts, is unchecked, as are the density, the permittivity and the bonds.", "properties": {}}, "caveats": ["The potential feels no long-range field, and it sets where the ions near the interface end up, and so the interface's dipole. Melting eight pairs again in r²SCAN moved their mean barriers by up to 0.7 eV, and the standard errors leave that out.", "A stack has a gap if r²SCAN gives it over 0.3 eV at its one k-point. The others are averaged in, and the mean is unsound if they are the majority.", "By our own rule, a cell is partly crystallised if its cations' strongest Bragg peak is over half a perfect crystal's. Glassy ones have 0.15 to 0.4 of it, and some lie between.", "The hybrid's gaps of these glasses can miss those of real films by about 2 eV either way. Silica's is 9.9 eV against a measured 8.9 (Afanas'ev and Stesmans, 2000)."], "this_stack": {"electron_barrier_ev": 2.586, "hole_barrier_ev": 2.434, "r2scan_gap_at_one_k_point_ev": 1.155}, "mean_of_all_stacks": {"electron_barrier_ev": 2.164, "hole_barrier_ev": 2.856, "percent_with_a_gap": 90.0}, "partly_crystallised": false, "strongest_bragg_peak_of_the_cations": 0.331, "mean_atom_of_the_channel_faces": {"bonds_to_insulator_anions": 2.0, "bonds_to_insulator_cations": 0.0, "bonds_along_the_face": 0.0, "share_with_under_four_bonds": 0.0}, "largest_force_left_ev_angstrom": 0.02, "quench_ps": 13.8, "structure_from_learned_potential": {"lattice_angstrom": [[11.229, 0.0, 0.0], [0.0, 11.229, 0.0], [0.0, 0.0, 31.915]], "sites_fractional": [["Ge", 0.9865, 0.9954, 0.4407], ["Ge", 0.2668, 0.2803, 0.4414], ["Ge", 0.0189, 0.5159, 0.4367], ["Ge", 0.2519, 0.7221, 0.4392], ["Ge", 0.4946, 0.0277, 0.4432], ["Ge", 0.711, 0.2333, 0.4392], ["Ge", 0.4946, 0.4705, 0.4319], ["Ge", 0.7666, 0.7824, 0.4421], ["Ge", 0.3657, 0.1312, 0.3952], ["Ge", 0.3806, 0.6161, 0.3916], ["Ge", 0.8645, 0.1249, 0.3969], ["Ge", 0.871, 0.6322, 0.3966], ["Si", 0.1294, 0.38, 0.3941], ["Si", 0.1332, 0.8773, 0.4], ["Si", 0.6259, 0.3649, 0.3884], ["Si", 0.6197, 0.8881, 0.3997], ["Si", 0.2472, 0.9988, 0.3537], ["Si", 0.2492, 0.4983, 0.3502], ["Si", 0.7452, 0.9988, 0.3531], ["Si", 0.7512, 0.5011, 0.3525], ["Ge", 0.9989, 0.2505, 0.354], ["Ge", 0.0051, 0.755, 0.3539], ["Ge", 0.4949, 0.246, 0.3493], ["Ge", 0.5056, 0.7558, 0.3536], ["Ge", 0.1264, 0.1236, 0.3079], ["Ge", 0.3736, 0.3764, 0.3079], ["Ge", 0.1264, 0.6236, 0.3079], ["Ge", 0.3736, 0.8764, 0.3079], ["Ge", 0.6264, 0.1236, 0.3079], ["Ge", 0.8736, 0.3764, 0.3079], ["Ge", 0.6264, 0.6236, 0.3079], ["Ge", 0.8736, 0.8764, 0.3079], ["Ge", 0.0014, 0.9986, 0.2629], ["Ge", 0.2486, 0.2514, 0.2629], ["Ge", 0.0014, 0.4986, 0.2629], ["Ge", 0.2486, 0.7514, 0.2629], ["Ge", 0.5014, 0.9986, 0.2629], ["Ge", 0.7486, 0.2514, 0.2629], ["Ge", 0.5014, 0.4986, 0.2629], ["Ge", 0.7486, 0.7514, 0.2629], ["Ge", 0.3736, 0.1236, 0.2189], ["Ge", 0.3736, 0.6236, 0.2189], ["Ge", 0.8736, 0.1236, 0.2189], ["Ge", 0.8736, 0.6236, 0.2189], ["Si", 0.1264, 0.3764, 0.2189], ["Si", 0.1264, 0.8764, 0.2189], ["Si", 0.6264, 0.3764, 0.2189], ["Si", 0.6264, 0.8764, 0.2189], ["Si", 0.2486, 0.9986, 0.1759], ["Si", 0.2486, 0.4986, 0.1759], ["Si", 0.7486, 0.9986, 0.1759], ["Si", 0.7486, 0.4986, 0.1759], ["Ge", 0.0014, 0.2514, 0.1759], ["Ge", 0.0014, 0.7514, 0.1759], ["Ge", 0.5014, 0.2514, 0.1759], ["Ge", 0.5014, 0.7514, 0.1759], ["Ge", 0.1264, 0.1236, 0.1319], ["Ge", 0.3736, 0.3764, 0.1319], ["Ge", 0.1264, 0.6236, 0.1319], ["Ge", 0.3736, 0.8764, 0.1319], ["Ge", 0.6264, 0.1236, 0.1319], ["Ge", 0.8736, 0.3764, 0.1319], ["Ge", 0.6264, 0.6236, 0.1319], ["Ge", 0.8736, 0.8764, 0.1319], ["Ge", 0.0064, 0.9962, 0.0863], ["Ge", 0.2526, 0.2508, 0.0856], ["Ge", 0.0013, 0.5011, 0.0869], ["Ge", 0.2495, 0.7526, 0.0873], ["Ge", 0.5019, 0.9979, 0.0867], ["Ge", 0.7509, 0.2529, 0.0872], ["Ge", 0.5058, 0.4975, 0.0845], ["Ge", 0.7519, 0.7471, 0.0854], ["Ge", 0.377, 0.1217, 0.0412], ["Ge", 0.3734, 0.6264, 0.0435], ["Ge", 0.8811, 0.126, 0.0455], ["Ge", 0.8781, 0.6228, 0.0397], ["Si", 0.1346, 0.3861, 0.0444], ["Si", 0.1364, 0.8809, 0.0415], ["Si", 0.6421, 0.3815, 0.04], ["Si", 0.6306, 0.8758, 0.0435], ["Si", 0.2734, 0.9834, 0.9964], ["Si", 0.234, 0.5258, 0.0004], ["Si", 0.7471, 0.0115, 0.0054], ["Si", 0.7868, 0.4789, 0.994], ["Ge", 0.0008, 0.2663, 0.0037], ["Ge", 0.0253, 0.7406, 0.9979], ["Ge", 0.5338, 0.2284, 0.002], ["Ge", 0.4802, 0.7738, 0.0], ["O", 0.5515, 0.7073, 0.8554], ["Y", 0.1346, 0.6885, 0.5259], ["O", 0.2633, 0.5651, 0.6649], ["O", 0.8096, 0.9617, 0.9637], ["O", 0.6086, 0.1282, 0.4614], ["O", 0.2149, 0.0444, 0.9564], ["O", 0.2814, 0.7719, 0.7682], ["O", 0.2848, 0.5149, 0.7954], ["O", 0.6652, 0.8582, 0.6619], ["O", 0.2209, 0.0562, 0.8593], ["O", 0.7635, 0.7873, 0.9022], ["O", 0.2159, 0.2432, 0.4922], ["Y", 0.7099, 0.1743, 0.7657], ["O", 0.1222, 0.6303, 0.4566], ["Y", 0.769, 0.5253, 0.5009], ["O", 0.8009, 0.0099, 0.7947], ["O", 0.7628, 0.2623, 0.9058], ["Y", 0.0901, 0.2508, 0.7473], ["O", 0.7835, 0.013, 0.8817], ["Y", 0.6546, 0.7327, 0.7152], ["Y", 0.2283, 0.044, 0.5165], ["O", 0.578, 0.5202, 0.4747], ["O", 0.5098, 0.7244, 0.9469], ["Y", 0.9239, 0.2557, 0.5189], ["O", 0.7614, 0.0622, 0.7114], ["Y", 0.1927, 0.6317, 0.9071], ["O", 0.7184, 0.7166, 0.4878], ["Y", 0.9403, 0.3638, 0.9096], ["Y", 0.3046, 0.5802, 0.7354], ["Y", 0.4093, 0.3857, 0.9111], ["O", 0.1109, 0.6976, 0.8453], ["Y", 0.9364, 0.5613, 0.5899], ["Y", 0.9265, 0.907, 0.5374], ["O", 0.291, 0.2172, 0.7642], ["O", 0.3809, 0.3357, 0.8409], ["Ta", 0.6865, 0.3264, 0.855], ["O", 0.398, 0.1607, 0.6796], ["O", 0.3407, 0.5475, 0.8779], ["O", 0.5381, 0.0402, 0.6139], ["O", 0.2694, 0.1247, 0.5782], ["O", 0.1398, 0.6293, 0.9819], ["Y", 0.9167, 0.6267, 0.6983], ["O", 0.8472, 0.4147, 0.5545], ["O", 0.8108, 0.1027, 0.5393], ["O", 0.0628, 0.2717, 0.668], ["O", 0.6055, 0.2439, 0.7076], ["O", 0.4403, 0.4124, 0.7262], ["O", 0.3951, 0.9387, 0.8111], ["Y", 0.7209, 0.8698, 0.8339], ["O", 0.7707, 0.3791, 0.6462], ["O", 0.8673, 0.2921, 0.7378], ["O", 0.5179, 0.3818, 0.63], ["Ta", 0.6867, 0.0674, 0.5792], ["O", 0.3782, 0.4803, 0.5538], ["O", 0.4662, 0.7026, 0.5845], ["Y", 0.8589, 0.9086, 0.6462], ["Y", 0.5827, 0.0273, 0.6805], ["O", 0.2627, 0.3517, 0.6212], ["O", 0.3191, 0.7135, 0.4895], ["Y", 0.3917, 0.1459, 0.8265], ["O", 0.4824, 0.6586, 0.7563], ["O", 0.0526, 0.249, 0.5691], ["O", 0.9962, 0.7869, 0.9453], ["Y", 0.4277, 0.2051, 0.6108], ["O", 0.7626, 0.321, 0.4804], ["Y", 0.6453, 0.1069, 0.9161], ["O", 0.374, 0.8854, 0.9822], ["Ta", 0.4301, 0.2443, 0.7295], ["O", 0.0426, 0.3684, 0.796], ["O", 0.0386, 0.8394, 0.7799], ["O", 0.5729, 0.615, 0.6619], ["O", 0.5362, 0.945, 0.8918], ["O", 0.9666, 0.4532, 0.4831], ["O", 0.0107, 0.023, 0.9058], ["O", 0.1799, 0.4169, 0.719], ["Y", 0.6269, 0.4368, 0.6898], ["O", 0.583, 0.4544, 0.8784], ["O", 0.6443, 0.107, 0.9894], ["O", 0.2675, 0.2549, 0.9074], ["Y", 0.4099, 0.5435, 0.6205], ["Y", 0.1858, 0.4037, 0.8398], ["Ta", 0.1527, 0.1365, 0.9074], ["Y", 0.9279, 0.9725, 0.7419], ["O", 0.8468, 0.6944, 0.6331], ["O", 0.8623, 0.8055, 0.7111], ["O", 0.9461, 0.7029, 0.542], ["O", 0.6593, 0.5659, 0.5592], ["O", 0.616, 0.8373, 0.7769], ["O", 0.8824, 0.8849, 0.4623], ["Y", 0.0959, 0.1199, 0.6176], ["Y", 0.2077, 0.8748, 0.8241], ["O", 0.1281, 0.8797, 0.5263], ["O", 0.5113, 0.1474, 0.7711], ["O", 0.5973, 0.2134, 0.5667], ["O", 0.463, 0.8987, 0.715], ["O", 0.5134, 0.2526, 0.9485], ["Y", 0.4621, 0.512, 0.8198], ["Y", 0.8605, 0.4361, 0.786], ["O", 0.984, 0.047, 0.6789], ["O", 0.978, 0.5994, 0.7678], ["O", 0.8218, 0.4545, 0.8597], ["O", 0.7555, 0.5321, 0.9494], ["Ta", 0.893, 0.8964, 0.9118], ["Ta", 0.9766, 0.7159, 0.8111], ["Y", 0.6479, 0.729, 0.6074], ["O", 0.735, 0.899, 0.5768], ["O", 0.1215, 0.5328, 0.567], ["Ta", 0.4679, 0.7974, 0.8949], ["O", 0.7558, 0.5579, 0.7246], ["O", 0.0403, 0.0904, 0.7811], ["O", 0.0196, 0.5171, 0.6525], ["Ta", 0.4439, 0.832, 0.767], ["O", 0.989, 0.9695, 0.5971], ["O", 0.2997, 0.4807, 0.9593], ["Y", 0.8585, 0.2209, 0.6751], ["Y", 0.2124, 0.3673, 0.5528], ["O", 0.9391, 0.8632, 0.8533], ["O", 0.8106, 0.6857, 0.8246], ["O", 0.3949, 0.9978, 0.4837], ["Y", 0.4747, 0.6206, 0.524], ["O", 0.0814, 0.4859, 0.8921], ["O", 0.0474, 0.2333, 0.9529], ["O", 0.6469, 0.3908, 0.7989], ["O", 0.3784, 0.386, 0.4562], ["O", 0.0246, 0.0721, 0.4876], ["Ta", 0.1561, 0.4238, 0.6617], ["Y", 0.7196, 0.6043, 0.8864], ["Y", 0.9342, 0.0965, 0.8392], ["O", 0.7694, 0.1002, 0.6276], ["O", 0.0492, 0.2372, 0.8719], ["Y", 0.6746, 0.3826, 0.5874], ["O", 0.8108, 0.245, 0.8218], ["O", 0.8928, 0.3799, 0.9843], ["O", 0.3046, 0.8033, 0.8853], ["O", 0.5751, 0.1932, 0.8587]]}, "structure_after_r2scan": {"lattice_angstrom": [[11.229, 0.0, 0.0], [0.0, 11.229, 0.0], [0.0, 0.0, 31.915]], "sites_fractional": [["Ge", 0.9827, 0.9938, 0.4401], ["Ge", 0.2657, 0.28, 0.4412], ["Ge", 0.0105, 0.5136, 0.4362], ["Ge", 0.2434, 0.7172, 0.4401], ["Ge", 0.49, 0.024, 0.442], ["Ge", 0.7053, 0.2302, 0.4382], ["Ge", 0.4904, 0.4718, 0.4306], ["Ge", 0.7669, 0.7781, 0.441], ["Ge", 0.3643, 0.1314, 0.3948], ["Ge", 0.3754, 0.6175, 0.3918], ["Ge", 0.8625, 0.124, 0.3967], ["Ge", 0.8684, 0.6304, 0.3952], ["Si", 0.1267, 0.3798, 0.395], ["Si", 0.1325, 0.8773, 0.401], ["Si", 0.6232, 0.3654, 0.3884], ["Si", 0.6181, 0.8849, 0.4003], ["Si", 0.2463, 0.9981, 0.3532], ["Si", 0.2474, 0.4968, 0.3501], ["Si", 0.7433, 0.9973, 0.3529], ["Si", 0.7494, 0.4996, 0.3515], ["Ge", 0.9982, 0.25, 0.3537], ["Ge", 0.0053, 0.7544, 0.3537], ["Ge", 0.494, 0.2456, 0.3488], ["Ge", 0.5041, 0.7548, 0.3533], ["Ge", 0.1264, 0.1236, 0.3079], ["Ge", 0.3736, 0.3764, 0.3079], ["Ge", 0.1264, 0.6236, 0.3079], ["Ge", 0.3736, 0.8764, 0.3079], ["Ge", 0.6264, 0.1236, 0.3079], ["Ge", 0.8736, 0.3764, 0.3079], ["Ge", 0.6264, 0.6236, 0.3079], ["Ge", 0.8736, 0.8764, 0.3079], ["Ge", 0.0014, 0.9986, 0.2629], ["Ge", 0.2486, 0.2514, 0.2629], ["Ge", 0.0014, 0.4986, 0.2629], ["Ge", 0.2486, 0.7514, 0.2629], ["Ge", 0.5014, 0.9986, 0.2629], ["Ge", 0.7486, 0.2514, 0.2629], ["Ge", 0.5014, 0.4986, 0.2629], ["Ge", 0.7486, 0.7514, 0.2629], ["Ge", 0.3736, 0.1236, 0.2189], ["Ge", 0.3736, 0.6236, 0.2189], ["Ge", 0.8736, 0.1236, 0.2189], ["Ge", 0.8736, 0.6236, 0.2189], ["Si", 0.1264, 0.3764, 0.2189], ["Si", 0.1264, 0.8764, 0.2189], ["Si", 0.6264, 0.3764, 0.2189], ["Si", 0.6264, 0.8764, 0.2189], ["Si", 0.2486, 0.9986, 0.1759], ["Si", 0.2486, 0.4986, 0.1759], ["Si", 0.7486, 0.9986, 0.1759], ["Si", 0.7486, 0.4986, 0.1759], ["Ge", 0.0014, 0.2514, 0.1759], ["Ge", 0.0014, 0.7514, 0.1759], ["Ge", 0.5014, 0.2514, 0.1759], ["Ge", 0.5014, 0.7514, 0.1759], ["Ge", 0.1264, 0.1236, 0.1319], ["Ge", 0.3736, 0.3764, 0.1319], ["Ge", 0.1264, 0.6236, 0.1319], ["Ge", 0.3736, 0.8764, 0.1319], ["Ge", 0.6264, 0.1236, 0.1319], ["Ge", 0.8736, 0.3764, 0.1319], ["Ge", 0.6264, 0.6236, 0.1319], ["Ge", 0.8736, 0.8764, 0.1319], ["Ge", 0.0061, 0.995, 0.0869], ["Ge", 0.252, 0.2502, 0.0865], ["Ge", 0.0009, 0.4999, 0.0871], ["Ge", 0.2499, 0.7511, 0.0875], ["Ge", 0.5007, 0.9972, 0.0872], ["Ge", 0.7515, 0.251, 0.0872], ["Ge", 0.5059, 0.4965, 0.0851], ["Ge", 0.7519, 0.7452, 0.086], ["Ge", 0.3729, 0.1196, 0.0418], ["Ge", 0.3716, 0.6221, 0.0434], ["Ge", 0.8786, 0.1205, 0.045], ["Ge", 0.8751, 0.6188, 0.0396], ["Si", 0.1318, 0.3817, 0.0444], ["Si", 0.1336, 0.877, 0.0415], ["Si", 0.6382, 0.3773, 0.0399], ["Si", 0.627, 0.8711, 0.0441], ["Si", 0.2705, 0.9802, 0.9973], ["Si", 0.2316, 0.5206, 0.0004], ["Si", 0.74, 0.0077, 0.0059], ["Si", 0.7834, 0.4726, 0.9946], ["Ge", 0.9972, 0.2618, 0.0043], ["Ge", 0.0237, 0.7341, 0.9991], ["Ge", 0.5283, 0.2246, 0.0027], ["Ge", 0.4759, 0.7707, 0.0007], ["O", 0.541, 0.6949, 0.8569], ["Y", 0.1225, 0.6801, 0.5264], ["O", 0.2469, 0.5497, 0.666], ["O", 0.7937, 0.958, 0.9628], ["O", 0.6024, 0.1261, 0.4602], ["O", 0.2128, 0.0391, 0.9567], ["O", 0.2663, 0.7552, 0.7686], ["O", 0.2707, 0.4962, 0.7956], ["O", 0.6489, 0.8422, 0.6622], ["O", 0.2062, 0.0399, 0.8599], ["O", 0.753, 0.7737, 0.9032], ["O", 0.2158, 0.2367, 0.4915], ["Y", 0.6954, 0.1577, 0.7665], ["O", 0.1101, 0.6308, 0.4563], ["Y", 0.7606, 0.5193, 0.5016], ["O", 0.7868, 0.9928, 0.7953], ["O", 0.7514, 0.2491, 0.9067], ["Y", 0.0776, 0.231, 0.7473], ["O", 0.7727, 0.9991, 0.8815], ["Y", 0.6376, 0.7159, 0.7157], ["Y", 0.2178, 0.0358, 0.5149], ["O", 0.5728, 0.5242, 0.4734], ["O", 0.501, 0.7177, 0.9479], ["Y", 0.9074, 0.2411, 0.5194], ["O", 0.7454, 0.0456, 0.712], ["Y", 0.1847, 0.6145, 0.906], ["O", 0.7297, 0.7126, 0.4879], ["Y", 0.9287, 0.3511, 0.9097], ["Y", 0.2878, 0.5646, 0.7364], ["Y", 0.3996, 0.3706, 0.9101], ["O", 0.0981, 0.6812, 0.8455], ["Y", 0.9266, 0.547, 0.5906], ["Y", 0.9096, 0.891, 0.537], ["O", 0.2769, 0.1982, 0.7653], ["O", 0.3743, 0.3198, 0.8392], ["Ta", 0.6746, 0.3117, 0.8555], ["O", 0.3828, 0.146, 0.6801], ["O", 0.3297, 0.5296, 0.8768], ["O", 0.5225, 0.025, 0.6139], ["O", 0.2548, 0.115, 0.5772], ["O", 0.1373, 0.6238, 0.9818], ["Y", 0.8997, 0.6099, 0.6987], ["O", 0.8349, 0.4032, 0.555], ["O", 0.7966, 0.087, 0.5397], ["O", 0.0477, 0.2544, 0.6676], ["O", 0.5901, 0.2262, 0.7084], ["O", 0.4265, 0.3954, 0.728], ["O", 0.3804, 0.9213, 0.8116], ["Y", 0.7035, 0.8561, 0.8347], ["O", 0.7556, 0.3619, 0.6467], ["O", 0.8544, 0.2733, 0.7383], ["O", 0.5048, 0.3663, 0.6308], ["Ta", 0.6711, 0.052, 0.5797], ["O", 0.3683, 0.4553, 0.5552], ["O", 0.4482, 0.6836, 0.5848], ["Y", 0.8431, 0.8906, 0.646], ["Y", 0.567, 0.0117, 0.6807], ["O", 0.2491, 0.3376, 0.6221], ["O", 0.3081, 0.7005, 0.4906], ["Y", 0.3802, 0.1292, 0.8278], ["O", 0.4667, 0.6418, 0.7571], ["O", 0.0376, 0.2335, 0.569], ["O", 0.9831, 0.779, 0.9478], ["Y", 0.4137, 0.1922, 0.611], ["O", 0.7526, 0.3156, 0.4807], ["Y", 0.6368, 0.0925, 0.9172], ["O", 0.3725, 0.8841, 0.983], ["Ta", 0.4158, 0.2272, 0.7305], ["O", 0.031, 0.3481, 0.7964], ["O", 0.0225, 0.823, 0.7799], ["O", 0.5561, 0.5988, 0.6623], ["O", 0.5258, 0.9335, 0.8907], ["O", 0.9563, 0.4515, 0.4824], ["O", 0.9997, 0.0118, 0.9079], ["O", 0.1663, 0.3978, 0.7196], ["Y", 0.6111, 0.4194, 0.6903], ["O", 0.572, 0.4407, 0.8783], ["O", 0.6371, 0.1034, 0.9909], ["O", 0.2534, 0.2453, 0.9033], ["Y", 0.3931, 0.5263, 0.6217], ["Y", 0.176, 0.3829, 0.84], ["Ta", 0.14, 0.1237, 0.9076], ["Y", 0.9111, 0.9557, 0.7417], ["O", 0.8308, 0.6773, 0.6332], ["O", 0.8464, 0.7892, 0.7107], ["O", 0.9361, 0.6917, 0.5439], ["O", 0.644, 0.5529, 0.559], ["O", 0.6002, 0.8202, 0.7773], ["O", 0.8807, 0.8824, 0.4611], ["Y", 0.08, 0.1025, 0.6173], ["Y", 0.1925, 0.8591, 0.8245], ["O", 0.1124, 0.8723, 0.5239], ["O", 0.4977, 0.1304, 0.7722], ["O", 0.584, 0.1997, 0.5677], ["O", 0.4477, 0.8824, 0.715], ["O", 0.5019, 0.2415, 0.9492], ["Y", 0.4508, 0.493, 0.8181], ["Y", 0.8502, 0.4162, 0.7867], ["O", 0.9672, 0.0297, 0.6786], ["O", 0.9624, 0.5829, 0.7687], ["O", 0.8101, 0.4405, 0.8597], ["O", 0.7498, 0.5222, 0.9495], ["Ta", 0.8813, 0.8836, 0.9121], ["Ta", 0.9629, 0.7006, 0.8117], ["Y", 0.6298, 0.7131, 0.6079], ["O", 0.7179, 0.8832, 0.577], ["O", 0.1118, 0.5199, 0.5666], ["Ta", 0.4566, 0.7862, 0.8954], ["O", 0.7389, 0.5429, 0.7246], ["O", 0.0262, 0.0715, 0.781], ["O", 0.005, 0.5009, 0.6534], ["Ta", 0.4285, 0.816, 0.767], ["O", 0.9738, 0.9526, 0.5968], ["O", 0.2952, 0.4723, 0.9593], ["Y", 0.8436, 0.2032, 0.6757], ["Y", 0.1993, 0.3506, 0.5533], ["O", 0.9324, 0.8501, 0.8549], ["O", 0.797, 0.6757, 0.8257], ["O", 0.3876, 0.9926, 0.4819], ["Y", 0.4578, 0.598, 0.5251], ["O", 0.0718, 0.4691, 0.8919], ["O", 0.0413, 0.2247, 0.9536], ["O", 0.6348, 0.3725, 0.799], ["O", 0.3766, 0.3865, 0.456], ["O", 0.0182, 0.074, 0.4863], ["Ta", 0.1414, 0.4072, 0.6626], ["Y", 0.7078, 0.5911, 0.8866], ["Y", 0.9225, 0.0805, 0.8392], ["O", 0.7535, 0.0832, 0.6281], ["O", 0.034, 0.2223, 0.8724], ["Y", 0.6613, 0.3696, 0.5877], ["O", 0.7986, 0.2287, 0.8224], ["O", 0.889, 0.3739, 0.9848], ["O", 0.2932, 0.7875, 0.8856], ["O", 0.5632, 0.1796, 0.8604]]}, "definitions": "The barrier for holes is the channel's valence edge less the insulator's, and that for electrons is the insulator's conduction edge less the channel's. By our own rule, the glass's valence edge passes over one filled level for every 20 anions, which in oxides usually puts it 0.2 to 0.7 eV under the highest, and with nitrogen can put it further. Its conduction edge passes over up to as many empty levels that are spread over fewer than ten atoms.", "run_times": ["r²SCAN and HSE06 on the channel's crystal in our DFT code (8 atoms): 227 s on 16 vCPUs (AMD EPYC).", "melt, quench and vibrations of the glass with PET-MAD, 6 runs (97 atoms): 1,615 to 3,636 s each on 4 vCPUs (AMD EPYC).", "r²SCAN relaxation of the glass in our DFT code, 6 runs (97 atoms): 122 to 611 s each on 16 vCPUs (AMD EPYC, Intel Xeon).", "levels of the glass in our DFT code, once with HSE06 and twice with dielectric-dependent PBE0, 6 runs (97 atoms): 213 to 469 s each on 16 vCPUs (AMD EPYC, Intel Xeon).", "melt and quench of the insulator on the channel with PET-MAD, 10 runs (223 atoms): 535 to 1,712 s each on 16 vCPUs (AMD EPYC, Intel Xeon).", "r²SCAN relaxation of the stack in our DFT code, 10 runs (223 atoms): 202 to 506 s each on 16 vCPUs (AMD EPYC, Intel Xeon)."]}